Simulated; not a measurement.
{"formula": "Ti5Ir6Ga", "space_group": "Immm", "property": "magnetic moments under pressure", "method": {"name": "r²SCAN, from cells of slightly less and more volume with the shape and atoms relaxed, at 0 K", "program": "dft", "known_error": "In our tests of r²SCAN on three strongly magnetic metals, the net moment's fall with pressure was within 12% of the measured one in two of them, but three times too small in YFe₂, and in 29 crystals whose d ln m/d ln V was 1 or more, another meta-GGA found no magnetic order in half, and typically differed by a factor of two in the rest."}, "notes": ["The values leave out spin–orbit coupling.", "The remaining notes are on the crystal's structure and ground state.", "r²SCAN can give a metal moments that are too large, or that the real one lacks, and can choose the wrong order."], "caution": "Some of these results are doubtful; see the notes after them.", "structure": {"cell": {"a": 4.15, "b": 6.874, "c": 12.345}, "sites": [["Ti", "2a", 0, 0, 0], ["Ti", "4i", 0, 0, 0.3262], ["Ti", "4j", 0.5, 0, 0.1524], ["Ir", "4h", 0, 0.2308, 0.5], ["Ir", "8l", 0, 0.2617, 0.1683], ["Ga", "2d", 0.5, 0, 0.5]], "relaxed_in": "r²SCAN", "starting_structure": "a calculated one from the Alexandria database"}, "values": {"log_moment_slope_with_log_volume": 0.87, "hydrostatic_bulk_modulus_GPa": 246}, "ground_state": {"method": "r²SCAN", "program": "dft", "energy_above_hull_meV_per_atom": 4, "magnetic_order": "antiferromagnetic"}, "notes_on_the_results": {"notes": ["With 2% less and more volume (steps of 0.02 in ln V), and the shape and atoms relaxed, in the same magnetic order, the pressure changes by +5.15 and −4.70 GPa, which is a bulk modulus of 246 GPa. Each 1% of volume changes a by 0.34%, b by 0.33% and c by 0.33%.", "The integral of the spin density's size, which is 0.11 μB per atom, changes by −1.69% when squeezed and by +1.80% when stretched, so d ln m/d ln V is 0.87.", "Its elastic constants didn't settle whether the structure is mechanically stable, and these results are for it with its symmetry kept."]}, "run_times": {"this_property": ["r²SCAN relaxation in a fixed cell, 8 runs (24 atoms, 270 k-points, spin-polarised): from 44 s (2 steps) to 1.9 min (4 steps) on 16 vCPUs (AMD EPYC), summing to 9.9 min."]}}